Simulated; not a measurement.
{"formula": "Ni9ZnAs2", "space_group": "I4/mmm", "property": "relaxed structure and formation energy", "method": {"name": "r²SCAN", "program": "dft", "known_error": "On magnetic metals in our tests, it missed measured formation enthalpies by 0.08 eV per atom and volumes by 2% on average. Its competing phases and elements may have used any of our builds. Put on one zero, their energies agreed within 0.13 meV per atom in nine of ten, but about one magnetic run in fifty ended in another state."}, "notes": ["A learned potential took the relaxation's first steps, and DFT finished it. No distortion of lower symmetry was looked for, except any that an order of spins or orbitals brings, so the crystal may be unstable against one.", "The hull is built from a list of measured and predicted phases of these elements, in the same method. Most of those were relaxed by a learned potential and then loosely by DFT, which in a few left the potential's cell as it was.", "In our tests the cohesive energies of 22 transition metals missed by 0.4 eV per atom on average, and a compound carries its elements' errors in proportion.", "The states at the Fermi level are averaged over about 0.1 eV.", "A label such as Ni1 counts that element's sites, in the structure's order.", "Our list of phases has no other structure of this formula, so none was compared.", "r²SCAN can give a metal moments that are too large, or that the real one lacks, and can choose the wrong order."], "caution": "Some of these results are doubtful; see the notes after them.", "values": {"formation_energy_eV_per_atom": -0.106, "energy_above_hull_meV_per_atom": 63, "cohesive_energy_eV_per_atom": 4.2, "band_gap_eV": 0.0, "states_at_fermi_level_per_eV_per_atom": 0.59, "unenhanced_sommerfeld_coefficient_mJ_per_K2_per_mol_of_atoms": 1.4, "density_g_per_cm3": 9.23, "volume_Å3_per_atom": 11.15, "magnetic_order": "antiferromagnetic", "kind_of_order_is_decided_in_this_method": false, "net_moment_μB_per_formula_unit": 0.0, "dimensions_of_bonding": 3, "is_polar": false, "nearest_neighbours_Å": {"Ni–As": 2.46, "Ni–Ni": 2.47, "Ni–Zn": 2.49}, "neighbours": {"Ni1": "8 Ni at 2.49 Å and 4 Zn at 2.53 Å [cuboctahedron]", "Ni2": "4 As at 2.46 Å and 8 Ni at 2.53 Å [NiAs₄ tetrahedron, angles 93 to 118°]", "Ni3": "8 Ni (4 at 2.47 and 4 at 2.53 Å) and 4 As at 2.53 Å", "Ni4": "8 Ni (2 at 2.47, 2 at 2.49 and 4 at 2.53 Å), 2 Zn at 2.49 Å and 2 As at 2.54 Å", "Zn": "12 Ni (8 at 2.49 and 4 at 2.53 Å) [cuboctahedron]", "As": "12 Ni (4 at 2.46, 4 at 2.53 and 4 at 2.54 Å) [AsNi₁₂ cuboctahedron]"}, "shortest_distances_of_other_pairs_Å": {"Zn–Zn": 3.57}, "lowest_mixture_of_other_formulas": [{"formula": "Ni12As5", "space_group": "I4/m", "share_of_atoms": 0.567, "formation_energy_eV_per_atom": -0.224, "structure_is_by_analogy": true}, {"formula": "Ni", "share_of_atoms": 0.267}, {"formula": "NiZn", "space_group": "P4/mmm", "share_of_atoms": 0.167, "formation_energy_eV_per_atom": -0.254, "structure_is_from": "the Materials Project"}], "energy_above_that_mixture_meV_per_atom": 63}, "structure": {"cell": {"a": 3.575, "c": 20.943}, "sites": [["Ni", "2a", 0, 0, 0], ["Ni", "4d", 0, 0.5, 0.25], ["Ni", "4e", 0, 0, 0.3357], ["Ni", "8g", 0, 0.5, 0.0826], ["Zn", "2b", 0, 0, 0.5], ["As", "4e", 0, 0, 0.169]], "relaxed_in": "r²SCAN", "before_relaxation": {"source": "a calculated one, made by putting other elements into a structure from the Materials Project or the Crystallography Open Database and relaxing it with the learned potential PET-OMat", "space_group": "I4/mmm", "cell": {"a": 3.659, "c": 20.511}, "sites": [["Ni", "2a", 0, 0, 0], ["Ni", "4d", 0, 0.5, 0.25], ["Ni", "4e", 0, 0, 0.3347], ["Ni", "8g", 0, 0.5, 0.084], ["Zn", "2b", 0, 0, 0.5], ["As", "4e", 0, 0, 0.167]]}}, "notes_on_the_results": {"notes": ["Through its 4 As, Ni2 shares edges with 10 Ni, and corners with 24 Ni (Ni–As–Ni 93 to 178°). Through its 4 As, Ni3 shares edges with 12 Ni, and corners with 20 Ni (Ni–As–Ni 118 to 176°). Through its 2 As, Ni4 shares edges with 3 Ni, and corners with 16 Ni (Ni–As–Ni 60 to 178°). That count leaves out Zn.", "The formation energy is relative to ferromagnetic fcc Ni, hcp Zn and black As (not its usual form).", "The magnetic order is undecided, since the lowest states are too close to rank with confidence."]}, "run_times": {"relaxation_and_ground_state": ["r²SCAN single point, 11 runs (12 atoms): from 15 s (324 k-points, light settings) to 2.1 min (324 k-points, spin-polarised, light settings) on 4 vCPUs, summing to 8.6 min.", "r²SCAN single point, 6 runs (spin-polarised): from 9 s (12 atoms, 675 k-points) to 29 s (24 atoms, 392 k-points) on 16 vCPUs, summing to 2.0 min.", "r²SCAN relaxation, 4 runs (spin-polarised): from 18 s (12 atoms, 288 k-points, 6 steps) to 99 s (24 atoms, 392 k-points, 5 steps) on 16 vCPUs, summing to 3.5 min.", "r²SCAN single point, 5 runs (24 atoms, spin-polarised, light settings): from 46 s (200 k-points) to 8.0 min (196 k-points) on 16 vCPUs, summing to 12 min.", "r²SCAN single point with band energies (24 atoms, 392 k-points, bands at 100 k-points, spin-polarised): 54 s on 16 vCPUs (AMD EPYC).", "Together these used 5.5 vCPU-hours."]}}